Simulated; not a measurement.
{"formula": "SrTe3O8", "space_group": "P4_2/m", "property": "point defect", "of": {"defect": "F on O's site", "site": ["O", "8k", 0.1852, 0.5901, 0.1947]}, "method": {"name": "HSE06 supercell at one k-point, with the atoms held where r²SCAN left them after a search in PBEsol, and corrected for its size", "program": "VASP 6.6.1, with our DFT code for the band gap and the permittivities, and pydefect 0.10.1 for the correction"}, "notes": ["Only the nearest neighbours are listed, so longer bonds may be left out.", "The remaining notes are on the crystal's structure and ground state.", "The gap in r²SCAN is typically 20 to 30% too narrow, by our tests."], "caution": "Some of these results are doubtful; see the notes after them.", "structure": {"cell": {"a": 6.87, "c": 6.776}, "sites": [["Sr", "2e", 0, 0, 0.25], ["Te", "2c", 0, 0.5, 0], ["Te", "4j", 0.436, 0.2169, 0], ["O", "4j", 0.119, 0.2453, 0], ["O", "4j", 0.3231, 0.9541, 0], ["O", "8k", 0.1852, 0.5901, 0.1947]], "relaxed_in": "r²SCAN", "starting_structure": "a measured one from the Crystallography Open Database"}, "values": {"host_band_gap_eV": 3.72, "stable_charges": [1, -1], "transition_levels": [{"charges": "+1/-1", "above_valence_band_eV": 2.42, "below_conduction_band_eV": 1.3}]}, "ground_state": {"method": "r²SCAN", "program": "our DFT code", "energy_above_hull_meV_per_atom": 0, "magnetic_order": "none"}, "notes_on_the_results": {"notes": ["Charges from +1 to −1 were calculated, in a supercell of 48 atoms whose images lie 9.6 Å apart. There, at one mean-value k-point, away from Γ, VASP relaxed 13 defect structures with PBEsol, and then, with r²SCAN, the best at each charge that the defect held. A relaxation stops, often at its first step in the second functional, once it is predicted to gain under 4 meV more in the first or 8 meV in the second, and that gain is counted. One that runs out of steps may have up to 50 meV left. The size correction (after Kumagai and Oba) uses a static permittivity of 19 to 30 by axis. Of three sites it is on the one that is lowest at a charge of +1, by 0.42 and 0.43 eV in PBEsol. Its other charges were started only there, and on another site its levels may differ.", "VASP then ran HSE06 on three of the defect's structures and on the perfect cell, with the atoms held. Those are the states that were stable in r²SCAN or might become so, and the hybrid hasn't tested any other charge. The valence-band top is the perfect cell's highest level, moved by r²SCAN's step from its k-point to the true top, and the gap of 3.7 eV is HSE06's by our DFT code. These values leave out spin–orbit coupling, which narrows the ground state's gap by 0.03 eV.", "As the Fermi level rises through the gap, the defect's charge goes from +1 to −1. (+1/−1) lies 2.42 eV above the valence-band top and 1.30 eV below the conduction-band bottom. It takes more than one electron at once (negative U), and there the charge 0 lies 0.44 eV higher.", "Counting from the valence-band top, the study from r²SCAN's energies, in the same gap, has (+1/−1) at 2.42 eV.", "At a charge of +1, it has 2 Te at 2.03 to 2.37 Å, where O had 2 Te at 1.93 to 2.09 Å. At a charge of −1, it has 1 Te at 2.11 Å, where O had 2 Te at 1.93 to 2.09 Å (of which 1 Te is now 2.59 Å away), and lies 0.8 Å off the site.", "HSE06 often makes so wide a gap too narrow, by a few tenths of an eV or, in the widest, by over 2 eV, so levels may lie further from one edge or both than is given, and one just inside the true gap may be missed."], "on_the_method": {"known_error": "Twenty donors' levels were 0.13 eV from measured ones on average, but the eight deeper than 0.1 eV were 0.3 off and the worst 1.2."}}, "run_times": {"this_property": ["Our DFT code, r²SCAN single point (24 atoms, 36 k-points): 11 s on 4 vCPUs (Intel Xeon).", "Our DFT code, HSE06 single point with band energies (24 atoms, 36 k-points, bands at 1 k-point): 76 s on 16 vCPUs (AMD EPYC).", "Our DFT code, r²SCAN single point with band energies (24 atoms, 54 k-points, bands at 4 k-points): 13 s on 4 vCPUs (AMD EPYC).", "Our DFT code, r²SCAN DFPT Γ-point phonons, permittivity and Born charges with their ground state (24 atoms, 36 k-points, further k-points of its own for the field's response): 92 s on 16 vCPUs (AMD EPYC).", "pydefect, finite-size charge corrections, 14 runs: 2 to 3 s each on 4 vCPUs, summing to 32 s.", "Its runs, timed or not, include those on the perfect crystal, and the semilocal search for the defect's structures."]}}